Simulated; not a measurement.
{"formula": "K2Na3SiP3", "space_group": "Pnma", "property": "band gap", "method": {"name": "HSE06, without phonons or spin–orbit coupling, but for the values that name the coupling", "program": "dft", "known_error": "In our tests on 150 semiconductors to which it gave 1 to 4 eV, HSE06 missed the measured gap by 0.3 eV on average, and was up to about 1 eV too narrow in ionic ones."}, "notes": ["HSE06's band edges were sought on its k-mesh, at points where the ground state's bands lie at or near their edges, and where its own levels pointed to a narrower gap. So a place that symmetry doesn't fix is usually taken from those bands, and is only rough.", "Coordinates of k are in the reciprocal axes of the conventional cell."], "values": {"band_gap_eV": 1.52, "gap_type": "indirect", "valence_top_at": "near k = (0.24, 0.22, 0.03)", "conduction_bottom_at": "zone-boundary point k = (0, 0.5, 0)", "least_direct_gap_eV": 1.56, "least_direct_gap_at": "zone-boundary point k = (0, 0.5, 0)", "band_gap_with_spin_orbit_eV": 1.52}, "structure": {"cell": {"a": 14.48, "b": 4.707, "c": 13.172}, "sites": [["K", "4c", 0.0104, 0.25, 0.1401], ["K", "4c", 0.3038, 0.25, 0.5582], ["Na", "4c", 0.059, 0.25, 0.4291], ["Na", "4c", 0.0868, 0.25, 0.6795], ["Na", "4c", 0.2568, 0.25, 0.2664], ["Si", "4c", 0.2967, 0.25, 0.9143], ["P", "4c", 0.1477, 0.25, 0.8918], ["P", "4c", 0.3573, 0.25, 0.0664], ["P", "4c", 0.3889, 0.25, 0.7847]], "relaxed_in": "r²SCAN+rVV10", "starting_structure": "a measured one from the Crystallography Open Database"}, "ground_state": {"method": "r²SCAN+rVV10", "program": "dft", "energy_above_hull_meV_per_atom": 0, "band_gap_eV": 1.07, "magnetic_order": "none"}, "notes_on_the_results": {"notes": ["Spin–orbit coupling doesn't change the gap in r²SCAN on this structure, and so is taken not to change HSE06's."]}, "run_times": {"this_property": ["HSE06 single point with band energies (36 atoms, 6 k-points, bands at 7 k-points): 49 s on 32 vCPUs (AMD EPYC).", "r²SCAN single point (36 atoms, 12 k-points): 22 s on 4 vCPUs (AMD EPYC).", "r²SCAN single point (36 atoms, 60 k-points): 17 s on 16 vCPUs (AMD EPYC).", "r²SCAN single point with band energies, 3 runs (36 atoms, 12 k-points): from 13 s (bands at 15 k-points) to 23 s (bands at 38 k-points) on 16 vCPUs (AMD EPYC), summing to 51 s.", "r²SCAN+SOC single point with band energies (36 atoms, 12 k-points, with a search for the band edges over many further k-points): 77 s on 16 vCPUs (AMD EPYC).", "Together these used 66 vCPU-minutes.", "Of these, the runs added for a study of the band edges with spin–orbit coupling (methods run: r²SCAN, r²SCAN+SOC) used 40 vCPU-minutes.", "A calculation may also rest on runs that weren't added for it."]}}